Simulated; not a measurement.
{"series": "Core levels of the products of the adsorption of the compounds MCl3 on bare W(110)", "what_changes": "the central atom M", "about": "These values are gathered from the members' own records, and the series may have further members that aren't given here. A pair of members is compared in the methods that have both. The methods disagree on it if two put it in opposite orders, each by more than any stated margin, and it's otherwise too close to tell if one is within that margin. Signs are counted likewise. A percentage is null where the mean size is within the margin. Agreement between methods doesn't show that they're right.", "quantities": [{"quantity": "shift of the named atom's line from the free molecule's, in eV", "methods_and_checks": ["Plane-wave PAW DFT in VASP 6.6.1, as the difference of total energies with and without a core hole, corrected on a surface for the hole's periodic images. Each functional takes the same structure, which r²SCAN+rVV10 in our DFT code relaxed, mostly from a learned potential's proposal. Each element's binding energies are tied to one measured line, so the functionals' agreement on their size shows little, and it's their changes between members that test them. The runs have a frozen core, and on our test molecules r²SCAN's 2p shifts of Al, Si, P and S were on average 6 to 7% larger than all-electron PySCF's, by up to 0.6 eV, and some metals' were off by as large a share or more. A small shift whose initial- and final-state parts nearly cancel can be off by a larger one. A member with unlike atoms of an element gives the sort that its note names. Unless the quantity names an element, that atom can be of another element from one member to the next, as the one that binds comes first. Outside metals each face has its own zero, its vacuum level, so a change of binding energy between faces includes that of their potentials, and spectra wouldn't show it as it stands. Members can differ in their site and coverage, and their own records have the known errors."], "members": [{"member": "BCl3", "note": "1s of B in BCl, bonded to Cl, and to 4 W of the surface; counted from free BCl3's B bonded to 3 Cl; its sort is unchecked against measurements", "r²SCAN": -6.84, "RPBE": -6.63, "PBEsol": -6.35}, {"member": "AlCl3", "note": "2p3/2 of Al in AlCl, bonded to Cl, and to 4 W of the surface; counted from free AlCl3's Al bonded to 3 Cl; its sort is unchecked against measurements", "r²SCAN": -5.27, "RPBE": -5.19, "PBEsol": -4.93}, {"member": "PCl3", "note": "2p3/2 of P, bonded to 4 W of the surface; counted from free PCl3's P bonded to 3 Cl; its sort is unchecked against measurements", "r²SCAN": -6.81, "RPBE": -6.69, "PBEsol": -6.43}, {"member": "InCl3", "note": "3d5/2 of In, bonded to 4 W of the surface; counted from free InCl3's In bonded to 3 Cl; its sort is unchecked against measurements", "r²SCAN": -5.26, "RPBE": -5.14, "PBEsol": -4.97}], "agreement": {"margin": 0.1, "all methods": {"on_each_member's_sign": {"agree": 4, "disagree": 0}, "on_each_pair's_order": {"agree": 4, "disagree": 0, "too_close_to_tell": 2}}, "RPBE against r²SCAN": {"on_each_member's_sign": {"agree": 4, "disagree": 0}, "on_each_pair's_order": {"agree": 4, "disagree": 0, "too_close_to_tell": 2}, "mean_difference": 0.132, "mean_absolute_difference_as_percent_of_the_mean_size": 2.2, "mean_absolute_difference_in_changes_between_members_as_percent_of_their_mean_size": 6.2}, "PBEsol against r²SCAN": {"on_each_member's_sign": {"agree": 4, "disagree": 0}, "on_each_pair's_order": {"agree": 4, "disagree": 0, "too_close_to_tell": 2}, "mean_difference": 0.375, "mean_absolute_difference_as_percent_of_the_mean_size": 6.2, "mean_absolute_difference_in_changes_between_members_as_percent_of_their_mean_size": 10.2}}}, {"quantity": "Cl 2p3/2 binding energy from the Fermi level, in eV", "methods_and_checks": ["Plane-wave PAW DFT in VASP 6.6.1, as the difference of total energies with and without a core hole, corrected on a surface for the hole's periodic images. Each functional takes the same structure, which r²SCAN+rVV10 in our DFT code relaxed, mostly from a learned potential's proposal. Each element's binding energies are tied to one measured line, so the functionals' agreement on their size shows little, and it's their changes between members that test them. The runs have a frozen core, and on our test molecules r²SCAN's 2p shifts of Al, Si, P and S were on average 6 to 7% larger than all-electron PySCF's, by up to 0.6 eV, and some metals' were off by as large a share or more. A small shift whose initial- and final-state parts nearly cancel can be off by a larger one. A member with unlike atoms of an element gives the sort that its note names. Unless the quantity names an element, that atom can be of another element from one member to the next, as the one that binds comes first. Outside metals each face has its own zero, its vacuum level, so a change of binding energy between faces includes that of their potentials, and spectra wouldn't show it as it stands. Members can differ in their site and coverage, and their own records have the known errors."], "members": [{"member": "BCl3", "note": "2p3/2 of Cl, bonded to 3 W of the surface; its sort is unchecked against measurements", "r²SCAN": 199.55, "RPBE": 199.61, "PBEsol": 199.65}, {"member": "AlCl3", "note": "2p3/2 of Cl, bonded to 3 W of the surface; its sort is unchecked against measurements", "r²SCAN": 199.61, "RPBE": 199.66, "PBEsol": 199.7}, {"member": "PCl3", "note": "2p3/2 of Cl, bonded to 3 W of the surface; its sort is unchecked against measurements", "r²SCAN": 199.56, "RPBE": 199.6, "PBEsol": 199.63}, {"member": "InCl3", "note": "2p3/2 of Cl, bonded to 3 W of the surface; its sort is unchecked against measurements", "r²SCAN": 199.59, "RPBE": 199.63, "PBEsol": 199.66}], "agreement": {"margin": 0.1, "all methods": {"on_each_member's_sign": {"agree": 4, "disagree": 0}, "on_each_pair's_order": {"agree": 0, "disagree": 0, "too_close_to_tell": 6}}, "RPBE against r²SCAN": {"on_each_member's_sign": {"agree": 4, "disagree": 0}, "on_each_pair's_order": {"agree": 0, "disagree": 0, "too_close_to_tell": 6}, "mean_difference": 0.0475, "mean_absolute_difference_as_percent_of_the_mean_size": 0.0, "mean_absolute_difference_in_changes_between_members_as_percent_of_their_mean_size": null}, "PBEsol against r²SCAN": {"on_each_member's_sign": {"agree": 4, "disagree": 0}, "on_each_pair's_order": {"agree": 0, "disagree": 0, "too_close_to_tell": 6}, "mean_difference": 0.0825, "mean_absolute_difference_as_percent_of_the_mean_size": 0.0, "mean_absolute_difference_in_changes_between_members_as_percent_of_their_mean_size": null}}}, {"quantity": "shift from the substrate's own line, of a surface atom that the species has changed, in eV", "methods_and_checks": ["Plane-wave PAW DFT in VASP 6.6.1, as the difference of total energies with and without a core hole, corrected on a surface for the hole's periodic images. Each functional takes the same structure, which r²SCAN+rVV10 in our DFT code relaxed, mostly from a learned potential's proposal. Each element's binding energies are tied to one measured line, so the functionals' agreement on their size shows little, and it's their changes between members that test them. The runs have a frozen core, and on our test molecules r²SCAN's 2p shifts of Al, Si, P and S were on average 6 to 7% larger than all-electron PySCF's, by up to 0.6 eV, and some metals' were off by as large a share or more. A small shift whose initial- and final-state parts nearly cancel can be off by a larger one. A member with unlike atoms of an element gives the sort that its note names. Unless the quantity names an element, that atom can be of another element from one member to the next, as the one that binds comes first. Outside metals each face has its own zero, its vacuum level, so a change of binding energy between faces includes that of their potentials, and spectra wouldn't show it as it stands. Members can differ in their site and coverage, and their own records have the known errors."], "members": [{"member": "BCl3", "note": "4f7/2 of surface W bonded to 10 W, and to B of the species; its sort is unchecked against measurements", "r²SCAN": -0.36, "RPBE": -0.35, "PBEsol": -0.34}, {"member": "AlCl3", "note": "4f7/2 of surface W bonded to 10 W, and to Cl of the species; its sort is unchecked against measurements", "r²SCAN": -0.15, "RPBE": -0.14, "PBEsol": -0.13}, {"member": "PCl3", "note": "4f7/2 of surface W bonded to 10 W, and to P of the species; its sort is unchecked against measurements", "r²SCAN": -0.16, "RPBE": -0.17, "PBEsol": -0.17}, {"member": "InCl3", "note": "4f7/2 of surface W bonded to 10 W, and to Cl of the species; its sort is unchecked against measurements", "r²SCAN": -0.19, "RPBE": -0.18, "PBEsol": -0.16}], "agreement": {"margin": 0.1, "all methods": {"on_each_member's_sign": {"agree": 4, "disagree": 0}, "on_each_pair's_order": {"agree": 3, "disagree": 0, "too_close_to_tell": 3}}, "RPBE against r²SCAN": {"on_each_member's_sign": {"agree": 4, "disagree": 0}, "on_each_pair's_order": {"agree": 3, "disagree": 0, "too_close_to_tell": 3}, "mean_difference": 0.005, "mean_absolute_difference_as_percent_of_the_mean_size": 4.7, "mean_absolute_difference_in_changes_between_members_as_percent_of_their_mean_size": 9.1}, "PBEsol against r²SCAN": {"on_each_member's_sign": {"agree": 4, "disagree": 0}, "on_each_pair's_order": {"agree": 3, "disagree": 0, "too_close_to_tell": 3}, "mean_difference": 0.015, "mean_absolute_difference_as_percent_of_the_mean_size": 9.3, "mean_absolute_difference_in_changes_between_members_as_percent_of_their_mean_size": 18.2}}}]}